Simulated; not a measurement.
{"formula": "K2Ge(IO3)6", "space_group": "R-3", "property": "point defect", "of": {"defect": "As on Ge's site"}, "method": {"name": "r²SCAN supercell at one k-point, searched from several starting structures in PBEsol, relaxed in VASP, given its energies by single points in our DFT code, corrected for its size, and set against HSE06's band edges", "program": "VASP 6.6.1 for the supercells' structures, with our DFT code for their energies, our DFT code for the band edges and the permittivity, and pydefect 0.10.1 for the correction", "known_error": "Twenty donors' levels were 0.15 eV from measured ones on average, but the seven deeper than 0.1 eV were 0.4 off and the worst 1.4; formation energies were 0.5 eV off for Schottky and Frenkel pairs, nearly all in halides, and a like calculation of neutral oxygen vacancies was 0.8 eV off. All those tests but the oxygen vacancies' had VASP's energies for the supercells, and not our DFT code's. The cells weren't relaxed again in our DFT code, which would usually change the energies only slightly. A capture's relaxation and emission peak are more sensitive to that."}, "notes": ["Charges from +1 to −1 were calculated, in a supercell of 54 atoms whose images lie 10.0 Å apart. There, at one mean-value k-point, away from Γ, VASP relaxed ten defect structures with PBEsol, and then, with r²SCAN, the best at each charge that the defect held. A relaxation stops, often at its first step in the second functional, once it is predicted to gain under 4 meV more in the first or 8 meV in the second, and that gain is counted. One that runs out of steps may have up to 50 meV left. The size correction (after Kumagai and Oba) uses a static permittivity of 11.4 to 13.1 by axis.", "The remaining notes are on the crystal's structure and ground state.", "The gap in r²SCAN is typically 20 to 30% too narrow, by our tests."], "caution": "Some of these results are doubtful; see the notes after them.", "structure": {"cell": {"a": 11.167, "c": 11.394}, "sites": [["K", "6c", 0, 0, 0.3244], ["Ge", "3a", 0, 0, 0], ["I", "18f", 0.0208, 0.4104, 0.7742], ["O", "18f", 0.0532, 0.5716, 0.3611], ["O", "18f", 0.0641, 0.5362, 0.1205], ["O", "18f", 0.0794, 0.1556, 0.1013]], "relaxed_in": "r²SCAN", "starting_structure": "a measured one from the Crystallography Open Database"}, "values": {"host_band_gap_eV": 4.53, "stable_charges": [1, -1], "transition_levels": [{"charges": "+1/-1", "above_valence_band_eV": 3.01, "below_conduction_band_eV": 1.52}], "formation_energy_with_fermi_level_at_valence_band_top_eV": {"+1": -1.36, "0": 2.04, "-1": 4.66}, "formation_energy_with_fermi_level_in_mid_gap_eV": 0.91, "growth_for_these_energies": {"chemical_potentials_from_elements_at_0_K_eV": {"As": -4.5, "Ge": -5.45}, "in_equilibrium_with": ["solid GeO₂ from the Materials Project", "solid KIO₃ from the Materials Project", "solid KGeO(AsO₄) (structure by analogy)"]}, "capture_of_a_carrier": {"charge_before": -1, "captures": "hole", "zero_phonon_line_eV": 2.61, "relaxation_energy_eV": null, "mean_phonon_energy_meV": null, "huang_rhys_factor": null, "classical_barrier_to_nonradiative_capture_eV": null, "emission_peak_if_radiative_eV": null, "emission_width_at_300_K_eV": null}}, "ground_state": {"method": "r²SCAN", "program": "our DFT code", "energy_above_hull_meV_per_atom": 0, "magnetic_order": "none"}, "notes_on_the_results": {"notes": ["Aligned by the mean electrostatic potential, HSE06's valence-band top lies 0.61 eV below r²SCAN's, and its conduction-band bottom 0.28 eV above r²SCAN's, whose gap is 3.64 eV with the supercell's settings. These values leave out spin–orbit coupling, which narrows the ground state's gap by 0.05 eV. Unless it is said below, a deep level stays put while those edges move, so its depth changes by that edge's shift.", "The formation energies and levels are from single points in our DFT code with r²SCAN, at the same k-point, on the structures that VASP relaxed: the perfect cell's and the defect's at charges of +1, 0 and −1. The elements' energies are our DFT code's too, as the chemical potentials are. The structures, the spins, the orbitals that decide which states count and the relaxation that follows a capture are VASP's. So are r²SCAN's own gap and band edges above, and the energy by which the perfect crystal traps a carrier, which therefore compares only roughly with the energies here.", "The level (+1/−1) takes more than one electron at once (negative U), and there the charge 0 lies 0.39 eV higher.", "At a charge of +1, it has 6 O at 1.85 Å, where Ge had 6 O at 1.90 Å. At a charge of −1, it has 6 O at 1.99 to 2.20 Å, where Ge had 6 O at 1.90 Å.", "By these energies the crystal can't form from I₂ and O₂ at 1000 K and 1 bar (−1.06 eV for I and −1.10 eV for O), so the growth that needs the least of those gases is taken, whether or not it is the best.", "At a charge of −1 the defect can capture a hole from the valence-band top, which frees 2.61 eV. The energy that the atoms then give to phonons is too sensitive to the small forces that were left on the initial structure, so it isn't given, and nor is what follows from it. Any error in HSE06's gap passes into these energies. This capture is at the level (0/−1), 2.61 eV above the valence-band top and 1.91 eV below the conduction-band bottom. That isn't among the levels above, since the state at a charge of 0 misses being stable by 0.39 eV where it comes nearest. In that state, with one unpaired electron, it has 6 O at 1.95 Å, where Ge had 6 O at 1.90 Å. The hole is taken from its band's edge, though by this method it first traps itself in this crystal, by 0.50 eV, which would lower the zero-phonon line by as much.", "With the Fermi level less than 1.36 eV above the valence-band top its energy is below zero, so it would form until it had pushed the Fermi level back.", "Only the nearest neighbours are listed, so longer bonds may be left out. HSE06 often makes so wide a gap too narrow, by a few tenths of an eV or, in the widest, by over 2 eV, so levels may lie further from one edge or both than is given, and one just inside the true gap may be missed. The edges' error also passes into the formation energies of charged states, and of those with a shallow or localised carrier."]}, "run_times": {"this_property": ["Our DFT code, HSE06 single point with band energies (27 atoms, 3×3×3 k-mesh, bands at 2 k-points): 2.0 min on 16 vCPUs (Intel Xeon).", "Our DFT code, r²SCAN single point with band energies (27 atoms, 54 k-points, bands at 4 k-points): 11 s on 16 vCPUs (Intel Xeon).", "Our DFT code, r²SCAN DFPT Γ-point phonons, permittivity and Born charges with their ground state (27 atoms, 3×3×3 k-mesh, further k-points of its own for the field's response): 81 s on 16 vCPUs (Intel Xeon).", "pydefect, finite-size charge corrections, 10 runs: 1 to 2 s each on 4 vCPUs (AMD EPYC), summing to 17 s.", "Our DFT code, r²SCAN single point, 4 runs (54 atoms, 1 k-point): from 27 s to 61 s (spin-polarised) on 4 vCPUs (Intel Xeon), summing to 2.5 min.", "Its runs, timed or not, include those on the perfect crystal, and any on an element, but not those behind its hull of competing phases."]}}